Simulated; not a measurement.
{"formula": "Cu2MgSiTeSe3", "space_group": "Cm", "property": "point defect", "of": {"defect": "interstitial H"}, "method": {"name": "r²SCAN supercell at one k-point, searched from several starting structures in PBEsol, corrected for its size, and set against HSE06's band edges", "program": "VASP 6.6.1, with our DFT code for the band edges and the permittivity, and pydefect 0.10.1 for the correction", "known_error": "Hydrogen's levels were 0.07 eV from measured ones on average in eight semiconductors; formation energies were 0.5 eV off for Schottky and Frenkel pairs, nearly all in halides, and a like calculation of neutral oxygen vacancies was 0.8 eV off."}, "notes": ["Charges from +1 to −1 were calculated, in a supercell of 48 atoms whose images lie 10.7 Å apart. There, at one mean-value k-point, away from Γ, VASP relaxed 14 defect structures with PBEsol, and then, with r²SCAN, the best at each charge that the defect held. A relaxation stops, often at its first step in the second functional, once it is predicted to gain under 4 meV more in the first or 8 meV in the second, and that gain is counted. One that runs out of steps may have up to 50 meV left. The size correction (after Kumagai and Oba) uses a static permittivity of 9.5 to 10.0 by axis.", "H₂ is taken as no richer than at 1000 K and 1 bar, and all else is at 0 K.", "Only its likeliest places were calculated, so a lower one may have been missed. Only the nearest neighbours are listed, so longer bonds may be left out.", "The remaining notes are on the crystal's structure and ground state.", "r²SCAN puts Cu's and Ag's filled d levels too high, so such a compound's gap is typically 0.6 to 1.1 eV too narrow, and can close."], "values": {"host_band_gap_eV": 1.78, "stable_charges": [1, -1], "transition_levels": [{"charges": "+1/-1", "above_valence_band_eV": 0.63, "below_conduction_band_eV": 1.15}], "formation_energy_with_fermi_level_at_valence_band_top_eV": {"+1": 1.11, "-1": 2.37}, "formation_energy_with_fermi_level_in_mid_gap_eV": 1.48, "growth_for_these_energies": {"favours_the_defect": "most", "chemical_potentials_from_elements_at_0_K_eV": {"H": -0.71}, "in_equilibrium_with": ["H₂ gas at 1000 K and 1 bar"]}}, "structure": {"cell": {"a": 8.221, "b": 8.182, "c": 6.846, "beta": 125.95}, "sites": [["Cu", "4b", 0, 0.2374, 0], ["Mg", "2a", 0.4959, 0, 0.4671], ["Si", "2a", 0.9797, 0, 0.4823], ["Te", "2a", 0.3571, 0, 0.7535], ["Se", "2a", 0.885, 0, 0.7397], ["Se", "4b", 0.3611, 0.2746, 0.2292]], "relaxed_in": "r²SCAN", "starting_structure": "a calculated one from the Open Quantum Materials Database"}, "ground_state": {"method": "r²SCAN", "program": "our DFT code", "energy_above_hull_meV_per_atom": 49, "magnetic_order": "none"}, "notes_on_the_results": {"notes": ["Aligned by the mean electrostatic potential, HSE06's valence-band top lies 0.58 eV below r²SCAN's, and its conduction-band bottom 0.08 eV above r²SCAN's, whose gap is 1.12 eV with the supercell's settings. These values leave out spin–orbit coupling, which narrows the ground state's gap by 0.04 eV. Unless it is said below, a deep level stays put while those edges move, so its depth changes by that edge's shift.", "The level (+1/−1) takes more than one electron at once (negative U), and there the charge 0 lies 0.55 eV higher by a hydrogen-like estimate.", "At a charge of +1, it has 1 Cu at 1.69 Å and 1 Te at 1.76 Å. At a charge of −1, it has 1 Si at 1.51 Å and 1 Mg at 2.03 Å."]}, "run_times": {"this_property": ["Our DFT code, r²SCAN single point (8 atoms, 60 k-points): 10 s on 4 vCPUs (AMD EPYC).", "Our DFT code, HSE06 single point with band energies (8 atoms, 75 k-points, bands at 4 k-points): 1.7 min on 16 vCPUs (AMD EPYC).", "Our DFT code, r²SCAN single point with band energies (8 atoms, 5×5×5 k-mesh, bands at 4 k-points): 16 s on 4 vCPUs (AMD EPYC).", "Our DFT code, r²SCAN DFPT Γ-point phonons, permittivity and Born charges with their ground state (8 atoms, 128 k-points, 432-point k-mesh for the density and further k-points of its own for the field's response): 2.3 min on 16 vCPUs (AMD EPYC).", "pydefect, finite-size charge corrections, 14 runs: 2 to 4 s each on 4 vCPUs (Intel Xeon), summing to 45 s.", "Its runs, timed or not, include those on the perfect crystal, and any on an element, but not those behind its hull of competing phases."]}}